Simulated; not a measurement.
{"formula": "Ti3PtO", "space_group": "I4/mcm", "property": "magnetic ground state among collinear orders", "method": {"name": "r²SCAN", "program": "dft", "known_error": "On metals with no moment on V to Ni or in an f shell in our tests, it told rightly whether a magnet has a net moment or is an antiferromagnet in 4 of 7, gave moments to 7 of 18 that have no magnetic order, and made weak magnets' moments several times too large. Its competing phases and elements may have used any of our builds. Put on one zero, their energies agreed within 0.13 meV per atom in nine of ten, but about one magnetic run in fifty ended in another state."}, "notes": ["The moments are spins alone, and a site's is that within a sphere whose radius is about 0.4 of its atom's shortest bond.", "A label such as Ti1 counts that element's sites, in the structure's order.", "The values with spin–orbit coupling rest on a further run, with no atom moved and the spins started along c. All the others leave it out.", "The polarisation is averaged over about 0.1 eV."], "caution": "Some of these results are doubtful; see the notes after them.", "structure": {"cell": {"a": 5.682, "c": 8.415}, "sites": [["Ti", "4a", 0, 0, 0.25], ["Ti", "8h", 0.2077, 0.7077, 0], ["Pt", "4b", 0, 0.5, 0.25], ["O", "4c", 0, 0, 0]], "relaxed_in": "r²SCAN", "starting_structure": "a calculated one, made by putting other elements into a structure from the Materials Project or the Crystallography Open Database and relaxing it with the learned potential PET-OMat"}, "values": {"magnetic_order": "ferromagnetic", "kind_of_order_is_decided_in_this_method": true, "net_moment_μB_per_formula_unit": 1.06, "magnetisation_T": 0.18, "site_moments_μB": {"Ti1": 0.28, "Ti2": 0.19, "Pt": 0.05}, "spin_polarisation_at_fermi_level_percent": 37, "with_spin_orbit": {"sizes_of_spin_moments_μB": {"Ti": 0.21}, "net_spin_moment_μB_per_formula_unit": 1.0}, "without_it_on_the_same_k_points": {"sizes_of_spin_moments_μB": {"Ti": 0.22}, "net_spin_moment_μB_per_formula_unit": 1.04}, "list_of_orders": [{"order": "parallel spins", "energy_meV_per_magnetic_atom": 0}, {"order": "spins opposed in none of the Ti1–Ti1 pairs at 4.02 Å and all at 4.21 Å (0.3 μB on only 1/3 of the Ti)", "energy_meV_per_magnetic_atom": 4.2}, {"order": "spins opposed in none of the Ti1–Ti1 pairs at 4.02 Å and all at 4.21 Å (0.4 μB on only 1/3 of the Ti)", "energy_meV_per_magnetic_atom": 4.6}]}, "ground_state": {"method": "r²SCAN", "program": "dft", "energy_above_hull_meV_per_atom": 0}, "notes_on_the_results": {"notes": ["By their coarse meshes of k-points, the list's energies can be several meV off.", "The pairs that O bridges at over 140° are Ti–O–Ti at 4.07 Å (180°) and 4.21 Å (180°). DFT often gives a metal weak moments that the real one lacks, so this one's may not be real.", "This is the lowest state found from 17 collinear starts. The list's distances and energies, per Ti, are from rougher runs with fewer k-points, on the structure relaxed from parallel spins. With the two compared states relaxed and with the full k-points, the best other state lies 4.5 meV per Ti higher. The list leaves out further states, from +5.3 up."]}}